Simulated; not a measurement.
{"formula": "Th2SbN2", "space_group": "I4/mmm", "property": "orbital make-up of the electronic states", "method": {"name": "r²SCAN, with Löwdin's projections of the states", "program": "our DFT code", "known_error": "In our tests on 61 crystals, our DFT code and VASP agreed within 0.05 eV on a centre and 1 point on a share nine times in ten, but another choice of orbitals often changes a share by 10 to 60% of itself, and typically moves a centre by 0.1 eV, or by 0.3 for an early metal's d and 0.7 for a metal's p."}, "notes": ["Our DFT code projects the states on free atoms' orbitals, made orthogonal by Löwdin's method, and our own script averages over energy, so counts and shares are approximate.", "A shell's centre is the mean energy of the middle 80% of its filled states, over all its element's atoms, and its marks are the means around their 10% and 90% points. Its count includes its share of the bonds, so a formally empty shell has one too.", "What a shell has below the lowest energy that is counted, as in the 2s bands of N, O and F, is left out, so its count can be short.", "Energies are from the Fermi level, and states are counted down to −12 eV, or −17 for Sb 5s. A shell may have gaps between its marks, so its centre is a mean and needn't be a level. Weight in a distant band can pull a mark far out, and the centre too.", "Densities of states are of both spins, and are converged to about 5%, except beside narrow peaks and in dips. Those at the Fermi level are averaged over about 0.1 eV, so beside a steep edge they take in its tail.", "The rest of the states lies in shells that aren't named, such as most elements' outer s, or in no orbital, as between the atoms. Most metals' empty p shells aren't projected on, so their neighbours' counts and shares take in part of that weight.", "The d shell of Th is wide enough to take in part of the neighbours' states, so its weight in the filled states and at the Fermi level can be too high.", "The f shell of Th is empty in the free atom, so its count is mixed in from other states, and its weight in the filled states and at the Fermi level depends much on the projection.", "These states are calculated without spin–orbit coupling, which would split Sb 5p, Th 5f and Th 6d."], "structure": {"cell": {"a": 4.051, "c": 13.897}, "sites": [["Th", "4e", 0, 0, 0.3333], ["Sb", "2a", 0, 0, 0], ["N", "4d", 0, 0.5, 0.25]], "relaxed_in": "r²SCAN", "starting_structure": "a measured one from the Crystallography Open Database"}, "values": {"filled_shells": {"Th 6d": {"electrons_per_atom": 1.9, "centre_eV": -3.14, "lower_mark_eV": -8.1, "upper_mark_eV": -1.4}, "Th 5f": {"electrons_per_atom": 0.6, "centre_eV": -1.95, "lower_mark_eV": -4.5, "upper_mark_eV": -0.7}, "Sb 5s": {"electrons_per_atom": 1.7, "centre_eV": -8.49, "lower_mark_eV": -8.9, "upper_mark_eV": -7.0}, "Sb 5p": {"electrons_per_atom": 3.7, "centre_eV": -1.45, "lower_mark_eV": -3.2, "upper_mark_eV": -0.5}, "N 2p": {"electrons_per_atom": 3.8, "centre_eV": -2.57, "lower_mark_eV": -3.7, "upper_mark_eV": -1.1}}, "states_at_the_fermi_level_per_eV_per_atom": 0.18, "mean_states_per_eV_per_atom_in_ranges_from_the_fermi_level": {"−1.5 to 0 eV": 0.6, "−0.3 to 0 eV": 0.18, "0 to 0.3 eV": 0.19, "0 to 1.5 eV": 0.13}, "shares_at_the_fermi_level_percent": {"Sb 5p": 67, "Th 6d": 10, "Th 5f": 10, "N 2p": 7, "Sb 5s": 1, "the rest": 5}, "states_at_the_fermi_level_per_eV_per_atom_of_its_element": {"Th 6d": 0.043, "Th 5f": 0.042, "Sb 5s": 0.012, "Sb 5p": 0.59, "N 2p": 0.033}}, "ground_state": {"method": "r²SCAN", "program": "our DFT code", "energy_above_hull_meV_per_atom": 0, "magnetic_order": "none"}, "notes_on_the_results": {"notes": ["Within 1.5 eV of the Fermi level the density of states, per eV and atom and averaged over about 0.1 eV, is highest (0.90) at −0.80 eV. Within 1.5 eV of the Fermi level it is lowest (0.000) at +1.40 eV."]}, "run_times": {"this_property": ["Our DFT code, r²SCAN single point with density of states (5 atoms, 9×9×9 k-mesh, 17×17×17 k-mesh for the density of states): 10 s on 16 vCPUs (AMD EPYC)."]}}